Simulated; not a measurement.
{"formula": "MnRuZn2", "space_group": "I4/mmm", "property": "magnetocrystalline anisotropy and orbital moments", "method": {"name": "r²SCAN with spin–orbit coupling, in the projected form, by second variation, summed by tetrahedra", "program": "dft", "known_error": "On 20 ferromagnetic metals in our tests, given their measured structures and orders, it had the measured easy direction for 16 and the anisotropy constant within a factor of two for 10, but another order can reverse its sign. r²SCAN has no unique form for spins that can tilt. On 60 random magnets with small cells, in the DFT code but with smearing, older PAW data and coarser k-meshes, the spin–orbit part in its multicollinear form, which we trust less, differed from the projected form's by a median of 21%, and had the other sign for 6. In the projected form, second variation came within 10% of self-consistent runs for 56 of the 58 of those that had both."}, "notes": ["The anisotropy field is 2K/M, the magnetic hardness is √(K/μ₀M²), and the bound on the energy product is for a coercivity as large as that field.", "The anisotropy is for 0 K, and includes the dipolar energy. We haven't tested the orbital moments against measurements.", "The remaining notes are on the crystal's structure and ground state.", "r²SCAN can give a metal moments that are too large, or that the real one lacks, and can choose the wrong order."], "caution": "The crystal's structure or ground state is in some doubt; see the notes after the results.", "values": {"anisotropy_constant_MJ_per_m3": 2.72, "anisotropy_energy_meV_per_magnetic_atom": 0.93, "easy_axis": "c", "direction_is_clear_of_the_k_point_error": true, "anisotropy_field_T": 7.1, "magnetic_hardness_parameter": 1.91, "bound_on_the_energy_product_kJ_per_m3": 186, "spin_magnetisation_T": 0.97, "orbital_moments_μB": {"spins along c": {"Mn": 0.02, "Ru": 0.034, "Zn": -0.001}, "spins along a": {"Mn": 0.011, "Ru": 0.039, "Zn": -0.002}}}, "structure": {"cell": {"a": 3.787, "c": 7.623}, "sites": [["Mn", "2a", 0, 0, 0], ["Ru", "2b", 0, 0, 0.5], ["Zn", "4d", 0, 0.5, 0.25]], "relaxed_in": "r²SCAN", "starting_structure": "a calculated one from the Alexandria database"}, "ground_state": {"method": "r²SCAN", "program": "dft", "energy_above_hull_meV_per_atom": 0, "magnetic_order": "ferromagnetic"}, "notes_on_the_results": {"notes": ["Spin–orbit coupling is added to the collinear state by second variation. In r²SCAN the spin moments within atomic spheres are Mn 3.79, Ru 0.79, Zn −0.05 μB. The magnetic atoms are taken to be those of Mn.", "The easy axis is c. Spins at right angles to it, along a, cost 0.93 meV per magnetic atom more, so K = 2.72 MJ/m³, to within about 0.07 from the k-points and how they are summed.", "In meV per magnetic atom, the energy along a less that along c is made of +0.97 from spin–orbit coupling in second variation with smearing, +0.02 from removing the smearing and −0.05 from the dipolar fields between the atoms (without a sample's shape). Half the change in each element's spin–orbit energy is Mn +0.06, Ru +0.79, Zn +0.07. That splits what two elements cause together equally between them, and would add up to the first part if second order were exact.", "Orbital moments are means over a site's atoms, projected on orthogonalised (Löwdin) atomic orbitals, in second variation, and positive where parallel to the atom's spin.", "The dipolar part is summed over the spin density of the run without spin–orbit coupling. It leaves out each atom's field on itself, taking an atom to be all the points that lie nearest to it.", "In its projected form, r²SCAN sees the spin density only along the direction that is being tested, so a tilt of the spins away from that direction has no exchange field.", "The finest k-mesh has 6,912 points. The directions' energies are summed on it by tetrahedra, which have no smearing but converge more slowly with the k-mesh. The density, the spin and orbital moments and the elements' shares have a Gaussian smearing of 0.1 eV. The PAW data and the cutoff, of 528 eV, are the defaults of the DFT code.", "The remaining notes are on the crystal's structure and ground state.", "The ground state leaves out spin–orbit coupling, which is strong on Ru, and can change or remove the moments, and with them the order and any gap."]}, "run_times": {"this_property": ["r²SCAN single point (4 atoms, 864 k-points, spin-polarised): 11 s on 4 vCPUs (Intel Xeon).", "NumPy and SciPy, dipolar sum over the spin density: 2 s on 4 vCPUs (Intel Xeon).", "r²SCAN single point with force-theorem magnetic anisotropy, continued from the converged state (4 atoms, 864 k-points, 6,912-point k-mesh for the non-self-consistent bands, spin-polarised): 84 s on 4 vCPUs (Intel Xeon).", "Together these used 6.5 vCPU-minutes."]}}